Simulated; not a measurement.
{"formula": "Tl2PbHgO2", "space_group": "P2_1/m", "property": "refractive index and optical absorption", "method": {"name": "r²SCAN with spin–orbit coupling, by independent particles, with the shift that would give HSE06's gap without the coupling, and without excitons, local fields or phonons", "program": "dft", "known_error": "In our tests it missed 15 measured gaps of compounds of Tl, Pb or Bi by 0.4 eV on average, mostly too low, and eight refractive indices were 4% too high."}, "notes": ["Each transition is smeared by 0.1 eV, which limits how well an onset is placed."], "caution": "Some of these results are doubtful; see the notes after them.", "values": {"refractive_index_at_long_wavelengths": 3.05, "electronic_permittivity": 9.28, "refractive_index_at_589_nm": 3.62, "refractive_index_at_589_nm_by_polarisation": {"at 4° from a": 3.42, "along b": 3.61, "nearly perpendicular to the ab plane": 3.84}, "birefringence_at_long_wavelengths": 0.424, "birefringence_at_589_nm": 0.425, "abbe_number": null, "onset_of_direct_absorption_at_1_per_μm_eV": 1.22, "onset_above_band_gap_eV": 0.77, "onset_of_direct_absorption_at_10_per_μm_eV": 1.89, "direct_absorption_at_589_nm_per_μm": 12, "efficiency_of_an_ideal_solar_cell_0.5_μm_thick_by_direct_absorption_percent": 7.7}, "structure": {"cell": {"a": 7.239, "b": 5.84, "c": 7.11, "beta": 108.42}, "sites": [["Tl", "2e", 0.0709, 0.25, 0.3994], ["Tl", "2e", 0.8222, 0.25, 0.895], ["Pb", "2e", 0.5615, 0.25, 0.371], ["Hg", "2e", 0.312, 0.25, 0.8724], ["O", "4f", 0.3114, 0.5025, 0.3637]], "relaxed_in": "r²SCAN+rVV10", "starting_structure": "a calculated one from the Alexandria database"}, "ground_state": {"method": "r²SCAN+rVV10", "program": "dft", "energy_above_hull_meV_per_atom": 48, "magnetic_order": "none"}, "notes_on_the_results": {"notes": ["Every transition is moved up by 0.17 eV, which without the coupling would make the least direct gap 0.68 eV, as in HSE06. The coupling narrows r²SCAN's least direct gap by 0.07 eV, to 0.43 eV, which the shift makes 0.60 eV. It narrows r²SCAN's band gap by 0.04 eV, and the same change turns the 0.50 eV in HSE06 into 0.46 eV.", "Direct absorption that is under 1 per μm, but can still matter in a thick piece, begins at the least direct gap of 0.60 eV.", "Some polarisation reaches 1 per μm at 1.04 eV, and at 1.69 eV all of them do, a spread of 0.65 eV. The first polarisation lies nearly perpendicular to the bc plane and the last at 29° from c, 59° apart.", "Up to 8 eV, the mean ε₂, smoothed by 0.1 eV, has a peak of 12 at 3.4 eV.", "Light of 589 nm lies above the direct gap, so the index there is the real part of a complex one, which we haven't tested and which can change fast with the wavelength. The mean index rises by 0.1917 from 656 to 486 nm, for an Abbe number of 13.7, which doesn't count, since the crystal absorbs at or near those wavelengths.", "Sunlight (AM1.5G) offers 66.8 mA/cm² above the band gap of 0.46 eV, of which a film 500 nm thick on a mirror, with no reflection at its front, absorbs 43.3 by direct transitions. With only the radiative loss of a perfect absorber with that gap, a film's efficiency would be 7.7%.", "Without the coupling, by the same functional and shift, absorption would reach 1 per μm at 1.33 eV, which is 0.83 eV above its band gap of 0.50 eV; the spread between polarisations would be 0.62 eV; at 589 nm the absorption would be 11 per μm and the index 3.51; a film's efficiency would be 8.3%.", "The onsets share the error of HSE06's gap. In our tests on 27 semiconductors to which it gave under 1 eV, HSE06 missed the measured gap by 0.2 eV on average.", "The remaining notes are on the crystal's structure and ground state.", "The crystal's strongest bonds, judged by their lengths, formed chains before its relaxation, and now form a three-dimensional network.", "In r²SCAN+rVV10, a gap as narrow as this crystal's is often half the real one, or less."]}, "run_times": {"this_property": ["r²SCAN single point, 2 runs (12 atoms): 9 s (36 k-points) and 33 s (150 k-points) on 4 vCPUs (Intel Xeon).", "r²SCAN single point with band energies (12 atoms, 90 k-points, bands at 151 k-points): 24 s on 16 vCPUs (Intel Xeon).", "r²SCAN single point with band energies (12 atoms, 90 k-points, bands at 20 k-points): 28 s on 4 vCPUs (Intel Xeon).", "HSE06 single point with band energies (12 atoms, 75 k-points, bands at 5 k-points): 43 s on 16 vCPUs (Intel Xeon).", "r²SCAN+SOC single point with band energies (12 atoms, 60 k-points, with a search for the band edges over many further k-points): 24 s on 16 vCPUs (Intel Xeon).", "r²SCAN+SOC ground state and band symmetries (12 atoms, 96 k-points): 2.1 min on 16 vCPUs (Intel Xeon).", "r²SCAN+SOC single point with independent-particle optics (12 atoms, 126 k-points, 1,008-point k-mesh for the optics, 250 bands): 10 min on 16 vCPUs (Intel Xeon).", "r²SCAN single point with independent-particle optics (12 atoms, 126 k-points, 1,008-point k-mesh for the optics, 125 bands): 89 s on 16 vCPUs (Intel Xeon).", "r²SCAN single point with independent-particle optics (12 atoms, 120 k-points, 60-point k-mesh for the optics, 125 bands, k·p interpolation between the k-points): 2.4 min on 4 vCPUs (Intel Xeon).", "Together these used 4.3 vCPU-hours."]}}